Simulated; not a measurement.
{"formula": "CaFeNb2N4", "space_group": "Cmcm", "property": "relaxed structure and formation energy", "method": {"name": "r²SCAN", "program": "dft", "known_error": "On magnetic metals in our tests, it missed measured formation enthalpies by 0.08 eV per atom and volumes by 2% on average. Its competing phases and elements may have used any of our builds. Put on one zero, their energies agreed within 0.13 meV per atom in nine of ten, but about one magnetic run in fifty ended in another state."}, "notes": ["A learned potential took the relaxation's first steps, and DFT finished it. No distortion of lower symmetry was looked for, except any that an order of spins or orbitals brings, so the crystal may be unstable against one.", "The hull is built from a list of measured and predicted phases of these elements, in the same method. Most of those were relaxed by a learned potential and then loosely by DFT, which in a few left the potential's cell as it was.", "In our tests the cohesive energies of 22 transition metals missed by 0.4 eV per atom on average, and a compound carries its elements' errors in proportion.", "The states at the Fermi level are averaged over about 0.1 eV.", "A label such as N1 counts that element's sites, in the structure's order.", "Our list of phases has no other structure of this formula, so none was compared.", "r²SCAN can give a metal moments that are too large, or that the real one lacks, and can choose the wrong order."], "caution": "Some of these results are doubtful; see the notes after them.", "values": {"formation_energy_eV_per_atom": -1.062, "energy_above_hull_meV_per_atom": 34, "cohesive_energy_eV_per_atom": 5.91, "band_gap_eV": 0.0, "states_at_fermi_level_per_eV_per_atom": 0.19, "unenhanced_sommerfeld_coefficient_mJ_per_K2_per_mol_of_atoms": 0.44, "density_g_per_cm3": 6.2, "volume_Å3_per_atom": 11.3, "magnetic_order": "antiferromagnetic", "kind_of_order_is_decided_in_this_method": true, "net_moment_μB_per_formula_unit": 0.0, "dimensions_of_bonding": 3, "is_polar": false, "nearest_neighbours_Å": {"Fe–N": 1.89, "Nb–N": 2.02, "Ca–N": 2.37}, "neighbours": {"Ca": "8 N (2 at 2.37, 4 at 2.53 and 2 at 2.93 Å) and 1 Fe at 2.85 Å", "Fe": "4 N (2 at 1.89 and 2 at 1.92 Å) and 4 Nb at 2.70 Å [FeN₄ tetrahedron, angles 103 to 111°]", "Nb": "6 N at 2.02 to 2.31 Å, 2 Fe at 2.70 Å and 5 Nb (1 at 2.98, 2 at 3.13 and 2 at 3.17 Å) [NbN₆ octahedron, uneven bonds, angles 85 to 97°]", "N1": "4 Nb at 2.16 Å and 2 Ca at 2.93 Å", "N2": "2 Fe at 1.89 Å (111° apart), 2 Nb at 2.31 Å and 2 Ca at 2.37 Å", "N3": "1 Fe at 1.92 Å, 3 Nb (1 at 2.02 and 2 at 2.28 Å) and 2 Ca at 2.53 Å"}, "shortest_distances_of_other_pairs_Å": {"Ca–Ca": 3.13, "Fe–Fe": 3.13, "Ca–Nb": 3.56}, "lowest_mixture_of_other_formulas": [{"formula": "CaNb2N4", "space_group": "Cmcm", "share_of_atoms": 0.719, "formation_energy_eV_per_atom": -1.25, "structure_is_by_analogy": true}, {"formula": "Fe8N", "space_group": "I4/mmm", "share_of_atoms": 0.141, "formation_energy_eV_per_atom": -0.06, "structure_is_from": "the Materials Project"}, {"formula": "Nb5N6", "space_group": "P6_3/mcm", "share_of_atoms": 0.074, "formation_energy_eV_per_atom": -1.285, "structure_is_from": "the Materials Project"}, {"formula": "Ca2NbN3", "space_group": "Cmc2_1", "share_of_atoms": 0.067, "formation_energy_eV_per_atom": -1.413, "structure_is_from": "our own calculations"}], "energy_above_that_mixture_meV_per_atom": 34}, "structure": {"cell": {"a": 3.125, "b": 10.7, "c": 10.813}, "sites": [["Ca", "4c", 0, 0.1066, 0.25], ["Fe", "4c", 0, 0.8405, 0.25], ["Nb", "8f", 0, 0.3694, 0.0481], ["N", "4a", 0, 0, 0], ["N", "4c", 0, 0.4405, 0.25], ["N", "8f", 0, 0.2717, 0.6115]], "relaxed_in": "r²SCAN", "before_relaxation": {"source": "a calculated one from the Alexandria database", "space_group": "Cmcm", "cell": {"a": 3.123, "b": 10.767, "c": 10.864}, "sites": [["Ca", "4c", 0, 0.1065, 0.25], ["Fe", "4c", 0, 0.8409, 0.25], ["Nb", "8f", 0, 0.3684, 0.0501], ["N", "4a", 0, 0, 0], ["N", "4c", 0, 0.4374, 0.25], ["N", "8f", 0, 0.2706, 0.6139]]}}, "notes_on_the_results": {"notes": ["Through its 8 N, Ca shares faces with 2 Ca, edges with 3 Fe and 10 Nb, and corners with 2 Ca, 2 Fe and 4 Nb. Through its 4 N, Fe shares edges with 3 Ca and 4 Nb, and corners with 2 Ca, 2 Fe (Fe–N–Fe 111°) and 2 Nb. Through its 6 N, Nb shares edges with 5 Ca, 2 Fe and 5 Nb, and corners with 2 Ca, 1 Fe and 3 Nb (Nb–N–Nb 142 to 180°).", "The formation energy is relative to fcc Ca, ferromagnetic bcc Fe, bcc Nb and N₂ molecules.", "A non-collinear magnetic order, of which none was calculated, is likely to be lower.", "In its magnetic order, a distortion shifts atoms by up to 0.01 Å, which is averaged out in the structure that is given.", "It has no gap, as the valence and conduction bands overlap, by at least 0.34 eV.", "Its bands, in r²SCAN, touch or overlap only slightly, and that functional can close a real gap."]}, "run_times": {"relaxation_and_ground_state": ["The learned potential PET-OMat, first guess at the structure, which DFT may not use (16 atoms): 12 s on 4 vCPUs (AMD EPYC).", "r²SCAN single point, 2 runs (16 atoms): 14 s (240 k-points, light settings) and 27 s (80 k-points, spin-polarised) on 4 vCPUs.", "r²SCAN single point, 21 runs (spin-polarised): from 9 s (16 atoms, 324 k-points, light settings) to 1.8 min (32 atoms, 320 k-points) on 16 vCPUs (AMD EPYC), summing to 14 min.", "r²SCAN relaxation, 5 runs: from 19 s (16 atoms, 240 k-points, 7 steps) to 2.1 min (32 atoms, 120 k-points, spin-polarised, 7 steps) on 16 vCPUs (AMD EPYC), summing to 5.2 min.", "r²SCAN single point with band energies, 3 runs (32 atoms, 320 k-points, spin-polarised): from 1.9 min (bands at 60 k-points) to 6.4 min (bands at 364 k-points) on 16 vCPUs (AMD EPYC), summing to 11 min.", "Together these used 8.0 vCPU-hours."]}}